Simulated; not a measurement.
{"formula": "C12H12Cl4N2O4", "space_group": "C2/c", "property": "band gap", "method": {"name": "HSE06, without phonons or spin–orbit coupling, but for the values that name the coupling", "program": "dft", "known_error": "In our tests on crystals of molecules or rare-gas atoms, HSE06's gap was 2 to 4.6 eV narrower than our G₀W₀'s and 3.8 narrower than one measured band gap, though 0.3 above one edge of absorption."}, "notes": ["HSE06's band edges were sought on its k-mesh, at points where the ground state's bands lie at or near their edges, and where its own levels pointed to a narrower gap. So a place that symmetry doesn't fix is usually taken from those bands, and is only rough.", "Coordinates of k are in the reciprocal axes of the conventional cell."], "values": {"band_gap_eV": 5.0, "gap_type": "indirect", "valence_top_at": "Γ", "conduction_bottom_at": "near k = (0.06, 0, 0.36)", "least_direct_gap_eV": 5.04, "least_direct_gap_at": "near k = (0.04, 0, 0.21)", "band_gap_with_spin_orbit_eV": 5.0}, "structure": {"cell": {"a": 22.035, "b": 5.672, "c": 12.281, "beta": 111.19}, "sites": [["C", "8f", 0.0319, 0.057, 0.244], ["C", "8f", 0.0479, 0.0765, 0.6688], ["C", "8f", 0.1127, 0.0851, 0.6552], ["C", "8f", 0.1759, 0.4513, 0.6768], ["C", "8f", 0.1835, 0.2591, 0.8493], ["C", "8f", 0.2293, 0.4728, 0.8757], ["H", "8f", 0.1058, 0.1167, 0.5639], ["H", "8f", 0.138, 0.0829, 0.1828], ["H", "8f", 0.148, 0.2711, 0.8923], ["H", "8f", 0.2105, 0.0935, 0.8737], ["H", "8f", 0.218, 0.3977, 0.4309], ["H", "8f", 0.2197, 0.0793, 0.0865], ["O", "8f", 0.1626, 0.5004, 0.5743], ["O", "8f", 0.2189, 0.419, 0.2636], ["N", "8f", 0.1524, 0.2738, 0.7234], ["Cl", "8f", 0.0095, 0.2715, 0.9178], ["Cl", "8f", 0.0875, 0.2504, 0.3379]], "relaxed_in": "r²SCAN+rVV10", "starting_structure": "a measured one from the Crystallography Open Database"}, "ground_state": {"method": "r²SCAN+rVV10", "program": "dft", "energy_above_hull_meV_per_atom": 303, "band_gap_eV": 4.03, "magnetic_order": "none"}, "notes_on_the_results": {"notes": ["At their nearest, the two edges' k-points lie 0.20 Å⁻¹ apart.", "Spin–orbit coupling doesn't change the gap in r²SCAN on this structure, and so is taken not to change HSE06's.", "The remaining notes are on the crystal's structure and ground state.", "Its volume ends 6% smaller than in the measured structure from which it began. The calculation leaves out thermal and zero-point expansion."]}, "run_times": {"this_property": ["HSE06 single point with band energies (68 atoms, 10 k-points, bands at 8 k-points): 44 s on 32 vCPUs (AMD EPYC).", "r²SCAN single point, 2 runs (68 atoms): 5 s (16 k-points) and 19 s (60 k-points) on 16 vCPUs.", "r²SCAN single point with band energies, 3 runs (68 atoms, 16 k-points): from 18 s (bands at 57 k-points) to 31 s (bands at 45 k-points) on 16 vCPUs, summing to 71 s.", "r²SCAN+SOC single point with band energies (68 atoms, 16 k-points, with a search for the band edges over many further k-points): 41 s on 16 vCPUs (Intel Xeon).", "Together these used 60 vCPU-minutes.", "Of these, the runs added for a study of the band edges with spin–orbit coupling (methods run: r²SCAN, r²SCAN+SOC) used 36 vCPU-minutes.", "A calculation may also rest on runs that weren't added for it."]}}